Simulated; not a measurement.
{"formula": "C24H28LiN8S4Sm", "space_group": "I-4", "property": "refractive index and optical absorption", "method": {"name": "r²SCAN+rVV10 by independent particles, moved to HSE06's gap, without excitons, local fields, phonons or spin–orbit coupling", "program": "our DFT code", "known_error": "We have no test with 4f electrons held in the core, and in our tests on 54 other crystals with direct gaps over 1.2 eV, it missed the refractive index measured below the gap by 3% on average."}, "notes": ["Local fields, which are strong in a molecule or a molecular ion, would lower the index most along its bonds, and can halve the birefringence. The 4f electrons of Sm are held in the core, so every transition from or to them is missing, and the real crystal can absorb light below these onsets.", "The onsets share the error of HSE06's gap. In our tests on six semiconductors with 4f electrons in the core, HSE06's gap was narrower than the measured one, mostly an edge of absorption, by 0.35 eV on average and by up to 0.6.", "Coordinates of k are in the reciprocal axes of the conventional cell.", "The remaining notes are on the crystal's structure and ground state.", "Sm is calculated as trivalent, with its 4f electrons held in the core, so their moment and levels are left out. Its PAW file is pslibrary's, regenerated with an added f projector that was set by agreement with VASP.", "Sm's empty 4f level may really lie below the conduction band, and narrow the gap.", "The gap in r²SCAN+rVV10 is usually too narrow, unless a real 4f level lies inside it."], "caution": "The crystal's structure or ground state is in some doubt; see the notes after the results.", "values": {"refractive_index_at_long_wavelengths": 1.82, "electronic_permittivity": 3.31, "refractive_index_at_589_nm": 1.88, "refractive_index_at_589_nm_by_polarisation": {"across c": 1.83, "along c": 1.98}, "birefringence_at_long_wavelengths": 0.131, "birefringence_at_589_nm": 0.144, "abbe_number": 16, "onset_of_direct_absorption_at_1_per_μm_eV": 3.58, "onset_above_band_gap_eV": 0.24, "onset_of_direct_absorption_at_10_per_μm_eV": 3.95, "direct_absorption_at_589_nm_per_μm": 0, "efficiency_of_an_ideal_solar_cell_0.5_μm_thick_by_direct_absorption_percent": 1.1}, "structure": {"cell": {"a": 10.582, "c": 12.701}, "sites": [["Li", "2a", 0, 0, 0], ["Sm", "2c", 0, 0.5, 0.25], ["C", "8g", 0.0296, 0.1517, 0.798], ["C", "8g", 0.0648, 0.1604, 0.6929], ["C", "8g", 0.099, 0.807, 0.8303], ["C", "8g", 0.081, 0.7717, 0.1603], ["C", "8g", 0.1103, 0.7793, 0.4492], ["C", "8g", 0.1166, 0.8169, 0.3366], ["N", "8g", 0.0794, 0.734, 0.2628], ["N", "8g", 0.1089, 0.1068, 0.8717], ["H", "8g", -0.001, 0.1954, 0.6348], ["H", "8g", 0.0233, 0.7269, 0.4643], ["H", "8g", 0.0994, 0.7043, 0.8399], ["H", "8g", 0.1275, 0.8465, 0.9057], ["H", "8g", 0.1685, 0.8309, 0.77], ["H", "8g", 0.1163, 0.8626, 0.4994], ["H", "8g", 0.1883, 0.7161, 0.4695], ["S", "8g", 0.0449, 0.6561, 0.0704]], "relaxed_in": "r²SCAN+rVV10", "starting_structure": "a measured one from the Crystallography Open Database"}, "ground_state": {"method": "r²SCAN+rVV10", "program": "our DFT code", "energy_above_hull_meV_per_atom": 163, "magnetic_order_without_4f_moments": "none"}, "notes_on_the_results": {"notes": ["Every transition is moved up by 0.71 eV, which makes the least direct gap 3.34 eV, as in HSE06. That is also its band gap.", "The transition across r²SCAN+rVV10's least direct gap, at the zone-boundary point k = (0.5, 0.5, 0), is forbidden or nearly so: its Kane energy 2|p|²/m is under 0.01 eV. The first transition at that point whose mean Kane energy is 1 eV or more lies 0.85 eV higher.", "The polarisations' onsets lie close together: their spread, from where one reaches 1 per μm to where all do, is 0.03 eV.", "Up to 10 eV, the mean ε₂, smoothed by 0.1 eV, has peaks of 4.2 at 4.5 eV, 1.3 at 5.5 eV, 4.3 at 6.4 eV and 1.4 at 8.4 eV.", "The remaining notes are on the crystal's structure and ground state.", "The crystal's relaxation moved far from the starting structure.", "Its volume ends 12% smaller and its cell's c ends 8% shorter than in the measured structure from which it began, which is beyond the usual error.", "The crystal's strongest bonds, judged by their lengths, formed separate groups or atoms before its relaxation, and now form a three-dimensional network."]}, "run_times": {"this_property": ["Our DFT code, HSE06 single point with band energies (66 atoms, 16 k-points, bands at 2 k-points): 3.0 min on 32 vCPUs (Intel Xeon).", "Our DFT code, r²SCAN+rVV10 single point with independent-particle optics (66 atoms, 3×3×3 k-mesh, 273 bands, k·p interpolation between the k-points): 81 s on 16 vCPUs (Intel Xeon).", "Our DFT code, r²SCAN+rVV10 single point with independent-particle optics (66 atoms, 3×3×3 k-mesh, 1 k-point for the optics, 100 empty bands): 43 s on 16 vCPUs (Intel Xeon).", "Together these used 2.1 vCPU-hours."]}}